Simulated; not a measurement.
{"formula": "CoPd2S2", "space_group": "Ibam", "property": "relaxed structure and formation energy", "method": {"name": "r²SCAN", "program": "dft", "known_error": "On magnetic metals in our tests, it missed measured formation enthalpies by 0.08 eV per atom and volumes by 2% on average. Its competing phases and elements may have used any of our builds. Put on one zero, their energies agreed within 0.13 meV per atom in nine of ten, but about one magnetic run in fifty ended in another state."}, "notes": ["A learned potential took the relaxation's first steps, and DFT finished it. No distortion of lower symmetry was looked for, except any that an order of spins or orbitals brings, so the crystal may be unstable against one.", "The hull is built from a list of measured and predicted phases of these elements, in the same method. Most of those were relaxed by a learned potential and then loosely by DFT, which in a few left the potential's cell as it was.", "In our tests the cohesive energies of 22 transition metals missed by 0.4 eV per atom on average, and a compound carries its elements' errors in proportion.", "The states at the Fermi level are averaged over about 0.1 eV.", "Our list of phases has no other structure of this formula, so none was compared."], "caution": "Some of these results are doubtful; see the notes after them.", "structure": {"cell": {"a": 5.784, "b": 10.068, "c": 4.913}, "sites": [["Co", "4a", 0, 0, 0.25], ["Pd", "8j", 0.1168, 0.3795, 0], ["S", "8j", 0.2089, 0.1359, 0]], "relaxed_in": "r²SCAN", "before_relaxation": {"source": "a calculated one from the Alexandria database", "space_group": "Ibam", "cell": {"a": 5.811, "b": 10.088, "c": 4.943}, "sites": [["Co", "4a", 0, 0, 0.25], ["Pd", "8j", 0.1197, 0.3797, 0], ["S", "8j", 0.2091, 0.1363, 0]]}}, "values": {"formation_energy_eV_per_atom": -0.295, "energy_above_hull_meV_per_atom": 111, "cohesive_energy_eV_per_atom": 4.06, "band_gap_eV": 0.0, "states_at_fermi_level_per_eV_per_atom": 0.48, "unenhanced_sommerfeld_coefficient_mJ_per_K2_per_mol_of_atoms": 1.13, "density_g_per_cm3": 7.8, "volume_Å3_per_atom": 14.3, "magnetic_order": "antiferromagnetic", "kind_of_order_is_decided_in_this_method": false, "net_moment_μB_per_formula_unit": 0.0, "dimensions_of_bonding": 3, "is_polar": false, "nearest_neighbours_Å": {"Co–S": 2.2, "Pd–S": 2.36}, "neighbours": {"Co": "4 S at 2.20 Å, 2 Co at 2.46 Å and 4 Pd at 2.81 Å [CoS₄ tetrahedron, angles 103 to 113°]", "Pd": "5 S at 2.36 to 2.77 Å, 3 Pd (1 at 2.78 and 2 at 2.80 Å) and 2 Co at 2.81 Å", "S": "2 Co at 2.20 Å and 5 Pd at 2.36 to 2.77 Å"}, "lowest_mixture_of_other_formulas": [{"formula": "Pd16S7", "space_group": "I-43m", "share_of_atoms": 0.511, "formation_energy_eV_per_atom": -0.315, "structure_is_from": "the Materials Project"}, {"formula": "CoS", "space_group": "F-43m", "share_of_atoms": 0.4, "formation_energy_eV_per_atom": -0.51, "structure_is_from": "our own calculations"}, {"formula": "PdS", "space_group": "P4_2/m", "share_of_atoms": 0.089, "formation_energy_eV_per_atom": -0.467, "structure_is_from": "the Materials Project"}], "energy_above_that_mixture_meV_per_atom": 111}, "notes_on_the_results": {"notes": ["Through its 4 S, Co shares edges with 2 Co and 4 Pd, and corners with 12 Pd. Through its 5 S, Pd shares edges with 2 Co and 7 Pd, and corners with 6 Co and 6 Pd (Pd–S–Pd 106 to 171°).", "The formation energy is relative to ferromagnetic fcc Co (lower in r²SCAN than its usual form), fcc Pd (ferromagnetic in r²SCAN, unlike the real metal; the moments lower that metal by about 10 meV per Pd atom) and orthorhombic S₈.", "The relaxed crystal is itself among the listed phases, one built by analogy with a form of CoPd₂Se₂.", "The magnetic order is undecided, since the lowest states are too close to rank with confidence. DFT often gives a metal weak moments that the real one lacks, so this one's may not be real."]}, "run_times": {"relaxation_and_ground_state": ["The learned potential PET-OMat, first guess at the structure, which DFT may not use (10 atoms): 9 s on 4 vCPUs (Intel Xeon).", "r²SCAN single point, 9 runs (10 atoms): from 10 s (320 k-points, light settings) to 35 s (320 k-points, spin-polarised, light settings) on 4 vCPUs, summing to 3.0 min.", "r²SCAN single point, 11 runs (20 atoms, spin-polarised): from 20 s (192 k-points, light settings) to 1.7 min (336 k-points) on 16 vCPUs, summing to 7.1 min.", "r²SCAN relaxation, 10 runs: from 13 s (10 atoms, 600 k-points, 5 steps) to 92 s (20 atoms, 300 k-points, spin-polarised, 5 steps) on 16 vCPUs, summing to 6.0 min.", "r²SCAN single point with band energies, 2 runs (20 atoms, 336 k-points, bands at 227 k-points, spin-polarised): 1.8 to 2.3 min each on 16 vCPUs (AMD EPYC).", "Together these used 4.8 vCPU-hours."]}}